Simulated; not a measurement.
{"formula": "K3AlP2", "space_group": "P-1", "property": "point defect", "of": {"defect": "Si on P's site", "site": ["P", "2i", 0.4954, 0.828, 0.318]}, "method": {"name": "r²SCAN+rVV10 supercell at one k-point, searched from several starting structures in PBEsol, corrected for its size, and set against HSE06's band edges", "program": "VASP 6.6.1, with our DFT code for the band edges and the permittivity, and pydefect 0.10.1 for the correction", "known_error": "Twenty-four acceptors' levels were 0.26 eV from measured ones on average, and mostly too deep, and localised holes were up to 0.8 eV too deep; formation energies were 0.5 eV off for Schottky and Frenkel pairs, nearly all in halides, and a like calculation of neutral oxygen vacancies was 0.8 eV off."}, "notes": ["Charges from +1 to −1 were calculated, in a supercell of 96 atoms whose images lie 12.3 Å apart. There, at one mean-value k-point, away from Γ, VASP relaxed twelve defect structures with PBEsol, and then, with r²SCAN+rVV10, the best at each charge that the defect held. A relaxation stops, often at its first step in the second functional, once it is predicted to gain under 4 meV more in the first or 8 meV in the second, and that gain is counted. One that runs out of steps may have up to 50 meV left. The size correction (after Kumagai and Oba) uses a static permittivity of 8.7 to 13.0 by axis. Of three sites it is on the one that is lowest at a charge of −1, by 0.65 and 0.70 eV in PBEsol. Its other charges were started only there, and on another site its levels may differ. Of the eight sites that P has, only three were calculated.", "Only the nearest neighbours are listed, so longer bonds may be left out."], "caution": "Some of these results are doubtful; see the notes after them.", "structure": {"cell": {"a": 8.789, "b": 11.744, "c": 15.141, "alpha": 72.58, "beta": 73.25, "gamma": 71.86}, "sites": [["K", "2i", 0.0134, 0.3792, 0.0851], ["K", "2i", 0.0092, 0.425, 0.6597], ["K", "2i", 0.0367, 0.0813, 0.2432], ["K", "2i", 0.1552, 0.0842, 0.807], ["K", "2i", 0.1785, 0.9197, 0.4719], ["K", "2i", 0.2809, 0.2485, 0.8818], ["K", "2i", 0.31, 0.7624, 0.1821], ["K", "2i", 0.3222, 0.398, 0.194], ["K", "2i", 0.326, 0.6217, 0.482], ["K", "2i", 0.3371, 0.573, 0.7448], ["K", "2i", 0.4642, 0.9004, 0.6504], ["K", "2i", 0.4796, 0.1075, 0.0874], ["Al", "2i", 0.0927, 0.8574, 0.9912], ["Al", "2i", 0.1399, 0.2669, 0.4462], ["Al", "2i", 0.3434, 0.6114, 0.9904], ["Al", "2i", 0.3491, 0.2213, 0.5748], ["P", "2i", 0.0126, 0.7072, 0.6568], ["P", "2i", 0.0911, 0.6615, 0.1056], ["P", "2i", 0.1363, 0.1286, 0.5918], ["P", "2i", 0.1722, 0.0128, 0.0377], ["P", "2i", 0.2805, 0.7803, 0.8576], ["P", "2i", 0.3422, 0.3688, 0.4307], ["P", "2i", 0.406, 0.4092, 0.9604], ["P", "2i", 0.4954, 0.828, 0.318]], "relaxed_in": "r²SCAN+rVV10", "starting_structure": "a measured one from the Crystallography Open Database"}, "values": {"host_band_gap_eV": 1.41, "stable_charges": [0, -1], "further_charges_may_be_stable": true, "transition_levels": [{"charges": "0/-1", "above_valence_band_eV": 0.81, "below_conduction_band_eV": 0.6, "kind": "hole localised at the defect"}], "formation_energy_with_fermi_level_at_valence_band_top_eV": {"+1": 1.45, "0": 0.86, "-1": 1.67}, "formation_energy_with_fermi_level_in_mid_gap_eV": 0.86, "growth_for_these_energies": {"favours_the_defect": "most", "chemical_potentials_from_elements_at_0_K_eV": {"Si": -0.29, "P": -1.75}, "in_equilibrium_with": ["elemental K", "solid K₃Al₂P₃ (structure by analogy)", "solid KSi from the Materials Project"]}, "unpaired_electrons": {"0": 1, "-1": 0}}, "ground_state": {"method": "r²SCAN+rVV10", "program": "our DFT code", "energy_above_hull_meV_per_atom": 0, "magnetic_order": "none"}, "notes_on_the_results": {"notes": ["Aligned by the mean electrostatic potential, HSE06's valence-band top lies 0.29 eV below r²SCAN+rVV10's, and its conduction-band bottom 0.11 eV above r²SCAN+rVV10's, whose gap is 1.01 eV with the supercell's settings. Unless it is said below, a deep level stays put while those edges move, so its depth changes by that edge's shift.", "At the level (0/−1) the hole is localised on a single Si (one with 1 Al and 7 K neighbours). Its energy is taken from the orbital that it empties, in the distorted cell with that orbital filled, since r²SCAN would spread it out, and moves with the valence-band top from r²SCAN to HSE06. In our tests holes that spread this far over their neighbours came out 0.2 to 0.3 eV too deep in a cell of the usual size. It isn't known whether the defect can turn positive, since no starting structure put a second hole into the first one's distortion.", "At a charge of −1, it has 1 Al at 2.35 Å and 4 K at 3.25 to 3.35 Å, where P had 1 Al at 2.25 Å and 4 K at 3.20 to 3.34 Å. At a charge of 0 the defect has the localised hole. 41% of its orbital is on one Si, with 23% in all on two K nearby. The Si's bond to Al, of 2.35 Å, lengthens by 0.02 Å, and its 7 bonds to K, of 3.25 to 3.85 Å, change by between −0.01 and +0.13 Å.", "At a charge of +1 it or the atoms near it can rearrange, but the best such structure that was found misses being stable by 0.59 eV where it comes nearest: it has 1 Al at 2.28 Å, 1 P at 2.59 Å and 1 K at 3.28 Å, where P had 1 Al at 2.25 Å and 2 K at 3.20 to 3.40 Å (of which 1 K is now 3.43 Å away), and lies 0.6 Å off the site, and one Al atom has moved 1.2 Å off its site.", "The following capture's numbers are only for information, and aren't settled, since the carrier is loosely trapped, and in GaN such a one's emission came out 0.8 eV too low. At a charge of 0 the defect can capture an electron from the conduction-band bottom, which frees 0.60 eV. The atoms then move, by 2.0 amu^½ Å in mass-weighted distance, and give 0.27 eV to phonons, so the emission peaks at 0.32 eV. Of that relaxation, 0.13 eV is the correction for the cell's size, mostly for the ions' polarisation beyond it. The motion and its forces are only those within the cell. By the forces that set off that motion, the phonons' mean energy is 31 meV, and so the Huang–Rhys factor is 8.9. That makes the band 0.21 eV wide at half its height in the cold, and 0.29 eV at 300 K. The two states' parabolas cross 0.10 eV up, which is the classical barrier to capture without light. Any error in HSE06's gap passes into these energies.", "By this method a hole also traps itself in the perfect crystal, by perhaps 0.18 eV, so no more than the rest of its depth binds it to the defect.", "The remaining notes are on the crystal's structure and ground state.", "An estimate puts this formula's other structure higher. It rests on a stored DFT result in our DFT code's r²SCAN, shifted by a fit to the scale of our DFT code's r²SCAN+rVV10. Only the shift depends on a structure that a learned potential relaxed.", "At its size, the gap in r²SCAN+rVV10 is typically 20 to 40% too narrow, by our tests, and can be under half the real one."]}, "run_times": {"this_property": ["Our DFT code, r²SCAN single point, 2 runs (48 atoms): 13 s (8 k-points) and 27 s (32 k-points) on 16 vCPUs (AMD EPYC).", "Our DFT code, r²SCAN single point with band energies, 3 runs (48 atoms): from 16 s (8 k-points, bands at 7 k-points) to 35 s (8 k-points, bands at 40 k-points) on 16 vCPUs, summing to 72 s.", "Our DFT code, HSE06 single point (48 atoms, 4 k-points): 3.8 min on 32 vCPUs (Intel Xeon).", "Our DFT code, r²SCAN DFPT Γ-point phonons, permittivity and Born charges with their ground state (48 atoms, 18 k-points, further k-points of its own for the field's response): 13 min on 16 vCPUs (Intel Xeon).", "pydefect, finite-size charge corrections, 17 runs: 2 to 3 s each on 4 vCPUs, summing to 39 s.", "Its runs, timed or not, include those on the perfect crystal, and any on an element, but not those behind its hull of competing phases."]}}